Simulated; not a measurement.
{"fragment": "Ir(CH2CH)(C2H4)", "formula": "IrC4H7", "face": "Ir(100)", "about": "Part of a network of reactions for the thermal atomic layer deposition of Ir on itself. The slab was cut from the crystal at rev-vdW-DF2's lattice (a = 3.859 Å), and is 7.7 Å thick, with its lowest 60% of atoms held. In rev-vdW-DF2 its surface energy is 22% above that of the lowest face that was tried, (111). In rev-vdW-DF2's tests of this slab with Cl, CO and an adatom, a finer k-mesh than the energies' moved an energy of adsorption by up to 0.009 eV (0.5%), a wider cell (where the site was the same) by 0.02 eV (0.9%), and more held layers by 0.06 eV (3.3%), where the percentages are of those energies' mean size. This face is as it was cut. A real clean Ir(100) takes on a denser, nearly hexagonal top layer, which many adsorbates undo, and which wasn't calculated.", "method": "Plane-wave PAW DFT. rev-vdW-DF2 made the structures and vibrations, from starts that learned potentials proposed, and r²SCAN+rVV10, optB88-vdW and RPBE are single points on those structures. optB88-vdW is close kin to rev-vdW-DF2, so their agreement shows little, and RPBE has no dispersion, so it binds large fragments too weakly. A star marks what is adsorbed. Each fragment is alone in its cell on a clean face, where a film that grows is crowded and rough. Energies are electronic, with no zero-point energy unless they say so. The slab is Ir80, with its lowest 48 atoms held, in a cell of 1.19 nm² by 25 Å, with a dipole correction. Its k-mesh is 2×2 shifted for structures and 3×3 shifted for energies, which are extrapolated from a Gaussian smearing of 0.2 eV. Each energy had a search for lower electronic states. rev-vdW-DF2's also tested for a magnet, and the other methods have spin only where it found one. Free molecules and solids were relaxed in rev-vdW-DF2 too, in cells and meshes of their own, and each method has one cutoff for them and the slab. Atoms count as bonded within 1.22 times the sum of their covalent radii plus 0.1 Å, and hollows of different stacking aren't told apart. Wavenumbers are with the slab held still, so by the reduced mass the stretch of a bond to one of its atoms is too low, by up to about half where that atom is much the lighter.", "search": "The learned potential PET-MAD relaxed 112 starts, which were made by docking it at random sites. It then tried 96 changes to the lowest. Another learned potential relaxed 144 more starts. DFT relaxed 5 of the proposed structures.", "known_errors": ["Against 9 binding energies of H, O and small molecules on Ru, Rh and Ir, derived from measurements, the mean absolute error was 0.33 eV (29% of the mean size) in rev-vdW-DF2, 0.49 (43%) in r²SCAN+rVV10, 0.33 (29%) in optB88-vdW and 0.29 (25%) in RPBE. In rev-vdW-DF2, all of them were too strong. RPBE's error is mostly that of NH₃ and two alkanes, which it binds too weakly or not at all. In rev-vdW-DF2, 7 differences between them of over 0.2 eV (0.61 on average) were 25% off, and 100% had the right sign. So rev-vdW-DF2 missed our pass mark (0.2 eV and 25%, with differences under 50% off and 85% right in sign). Trends between faces are barely tested. No measured case had a halogen, a precursor or a large ligand, or was on Mo or a compound.", "In all 26 whole reactions that were checked against tabulated enthalpies (of metal halides, carbonyls and RuO₄), all four methods put the way from the gaseous precursor to the film too far uphill, by a mean 1.6 to 1.9 eV a molecule (47% to 57% of the mean size). Their spread doesn't show this error, and how it's shared among the steps is unknown.", "A random 75 early fragments were searched again, about three times as hard and from another seed. In rev-vdW-DF2 that found a state over 0.1 eV lower (3% of a mean formation energy) in 6 of them, by at most 0.8 eV. The larger ones among them had had about 50 to 65 starts on PET-MAD, where later ones have 112."], "first_starts_that_became_something_else_on_PET-MAD": {"Ir(CH2CH)* + C2H4*": 2, "IrH(C2H2)* + C2H4*": 1}, "formation_energy_eV": {"reaction": "Ir(solid) + 4 CH4(g) → Ir(CH2CH)(C2H4)* + 4.5 H2(g)", "rev-vdW-DF2": 2.39, "r²SCAN+rVV10": 2.51, "optB88-vdW": 2.38, "RPBE": 3.67, "range": "1.29 eV, 47% of their mean size (0.13 eV without RPBE)", "signs": "agree"}, "in_rev-vdW-DF2": {"bonded": "Ir to 4 Ir; C to 1 Ir (×2)", "bonds_to_the_slab_Å": {"Ir1–Ir(s)": [2.51, 2.62, 2.7, 2.76], "C8–Ir(s)": [2.07], "C10–Ir(s)": [2.21]}, "own_bonds_Å": {"Ir1–C2": 2.11, "Ir1–C5": 2.14, "C2–C5": 1.43, "Ir1–C8": 2.09, "C8–C10": 1.48}, "bader_charge_e": -0.05, "bader_charges_e": {"Ir1": 0.26, "C2": -0.13, "C5": -0.12, "C8": -0.24, "C10": -0.12}, "work_function_eV": {"clean": 5.81, "with_it": 4.97}, "d_band_centre_of_the_bonded_atoms_when_clean_eV": -2.02, "largest_move_of_a_slab_atom_Å": 0.11, "wavenumbers_cm-1": "43 70 89 113 120 129 148 268 394 416 421 495 552 643 682 779 795 831 929 950 952 988 1043 1157 1167 1179 1363 1402 1451 2922 2937 3001 3004 3019 3076 3103", "poses_and_their_eV_above_it_on_the_structures_mesh": [["Ir to 4 Ir; C to 1 Ir (×2)", 0.0], ["Ir to 4 Ir; C to 1 Ir", 0.11], ["Ir to 4 Ir; C to 1 Ir; C to 2 Ir; H to 1 Ir", 0.24], ["Ir to 4 Ir; C to 1 Ir (×3)", 0.42]], "structure_Å": "Ir1 0.00 0.00 1.81; C2 0.36 -0.09 3.89; H3 0.99 0.75 4.20; H4 -0.58 -0.17 4.44; C5 0.94 -1.24 3.28; H6 0.44 -2.22 3.36; H7 2.02 -1.30 3.14; C8 -1.34 1.59 2.04; H9 -2.23 1.27 2.61; C10 -1.08 3.05 2.11; H11 -1.79 3.61 2.73; H12 -0.03 3.32 2.33; Ir(s) 1.37 -1.60 0.03; Ir(s) 1.38 1.15 0.06; Ir(s) -1.35 -1.56 0.07; Ir(s) -1.49 1.19 0.02; Ir(s) -1.37 3.86 0.08"}, "run_times": ["a search for a fragment's poses with the learned potential PET-MAD (92 atoms): 1,193 s on 16 vCPUs (Intel Xeon).", "relaxations with a learned potential, and not DFT (92 atoms): 18 s on one shared H100.", "rev-vdW-DF2 relaxation of a slab, 6 runs (80 to 92 atoms): 58 to 886 s each on 16 vCPUs (AMD EPYC, Intel Xeon).", "rev-vdW-DF2 single point on a slab, with a search for lower electronic states, 3 runs (80 to 92 atoms): 29 to 1,497 s each on 16 vCPUs (AMD EPYC, Intel Xeon).", "r²SCAN+rVV10 single point on a slab, with a search for lower electronic states, 2 runs (80 to 92 atoms): 193 to 877 s each on 16 vCPUs (AMD EPYC, Intel Xeon).", "optB88-vdW single point on a slab, with a search for lower electronic states, 2 runs (80 to 92 atoms): 49 to 65 s each on 16 vCPUs (AMD EPYC).", "RPBE single point on a slab, with a search for lower electronic states, 2 runs (80 to 92 atoms): 56 to 61 s each on 16 vCPUs (AMD EPYC).", "rev-vdW-DF2 force constants of an adsorbate by finite differences in the DFT code, 2 runs (92 atoms): 1,546 to 1,906 s each on 16 vCPUs (Intel Xeon)."]}